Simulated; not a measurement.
{"formula": "YMgCu2", "space_group": "Amm2", "property": "relaxed structure and formation energy", "method": {"name": "r²SCAN", "program": "dft", "known_error": "On alloys and other crystals with few anions or none in our tests, it missed measured formation enthalpies by 0.05 eV per atom and volumes by 1.5% on average. Its competing phases and elements may have used any of our builds. Put on one zero, their energies agreed within 0.13 meV per atom in nine of ten, but about one magnetic run in fifty ended in another state."}, "notes": ["A learned potential took the relaxation's first steps, and DFT finished it. No distortion of lower symmetry was looked for, except any that an order of spins or orbitals brings, so the crystal may be unstable against one.", "The hull is built from a list of measured and predicted phases of these elements, in the same method. Most of those were relaxed by a learned potential and then loosely by DFT, which in a few left the potential's cell as it was.", "In our tests the cohesive energies of 22 transition metals missed by 0.4 eV per atom on average, and a compound carries its elements' errors in proportion.", "The states at the Fermi level are averaged over about 0.1 eV.", "A label such as Cu1 counts that element's sites, in the structure's order.", "The formation energy is relative to hcp Y (ferromagnetic in r²SCAN, unlike the real metal; the moments lower that metal by about 40 meV per Y atom), hcp Mg and fcc Cu."], "structure": {"cell": {"a": 4.033, "b": 3.757, "c": 10.185}, "sites": [["Y", "2a", 0, 0, 0], ["Mg", "2b", 0.5, 0, 0.2894], ["Cu", "2a", 0, 0, 0.7185], ["Cu", "2b", 0.5, 0, 0.5859]], "relaxed_in": "r²SCAN", "before_relaxation": {"source": "a calculated one from the Alexandria database", "space_group": "Amm2", "cell": {"a": 4.133, "b": 3.733, "c": 10.181}, "sites": [["Y", "2a", 0, 0, 0], ["Mg", "2b", 0.5, 0, 0.2909], ["Cu", "2a", 0, 0, 0.7191], ["Cu", "2b", 0.5, 0, 0.5847]]}}, "values": {"formation_energy_eV_per_atom": -0.146, "energy_above_hull_meV_per_atom": 69, "cohesive_energy_eV_per_atom": 3.55, "band_gap_eV": 0.0, "states_at_fermi_level_per_eV_per_atom": 0.65, "unenhanced_sommerfeld_coefficient_mJ_per_K2_per_mol_of_atoms": 1.52, "density_g_per_cm3": 5.17, "volume_Å3_per_atom": 19.29, "magnetic_order": "none", "dimensions_of_bonding": 3, "is_polar": true, "nearest_neighbours_Å": {"Cu–Cu": 2.43, "Mg–Cu": 2.8, "Y–Cu": 2.87}, "neighbours": {"Y": "7 Cu (1 at 2.87, 4 at 2.89 and 2 at 2.91 Å) and 6 Mg (4 at 3.49 and 2 at 3.57 Å)", "Mg": "7 Cu (2 at 2.80, 4 at 2.85 and 1 at 3.02 Å) and 6 Y (4 at 3.49 and 2 at 3.57 Å)", "Cu1": "2 Cu at 2.43 Å (112° apart), 4 Mg at 2.85 Å and 3 Y (1 at 2.87 and 2 at 2.91 Å)", "Cu2": "2 Cu at 2.43 Å (112° apart), 3 Mg (2 at 2.80 and 1 at 3.02 Å) and 4 Y at 2.89 Å"}, "shortest_distances_of_other_pairs_Å": {"Y–Y": 3.76, "Mg–Mg": 3.76}, "lowest_mixture_of_other_formulas": [{"formula": "YMgCu4", "space_group": "F-43m", "share_of_atoms": 0.5, "formation_energy_eV_per_atom": -0.224, "structure_is_from": "the Materials Project"}, {"formula": "Y2MgCu2", "space_group": "P4/mbm", "share_of_atoms": 0.318, "formation_energy_eV_per_atom": -0.232, "structure_is_from": "the Materials Project"}, {"formula": "Y5Mg13Cu5", "space_group": "Cmcm", "share_of_atoms": 0.182, "formation_energy_eV_per_atom": -0.157, "structure_is_from": "the Materials Project"}], "energy_above_that_mixture_meV_per_atom": 69}, "notes_on_the_results": {"notes": ["Another structure of this formula, one built by analogy with a form of CeMgCu₂, in space group P6_3/mmc, lies 49 meV per atom below the crystal. That structure has a formation energy of −0.195 eV per atom and 18.5 Å³ per atom, and is listed with 8 atoms in its primitive cell. On its own mesh of k-points, that structure's gap is zero in r²SCAN.", "No lower state came from starting with parallel or opposed spins."]}, "run_times": {"relaxation_and_ground_state": ["The learned potential PET-MAD, first guess at the structure, which DFT may not use (4 atoms): 15 s on 4 vCPUs (AMD EPYC).", "r²SCAN single point, 10 runs: from 11 s (4 atoms, 400 k-points, light settings) to 61 s (8 atoms, 320 k-points, spin-polarised, light settings) on 4 vCPUs (Intel Xeon), summing to 4.7 min.", "r²SCAN single point (8 atoms, 270 k-points, spin-polarised, light settings): 17 s on 16 vCPUs (Intel Xeon).", "r²SCAN relaxation (4 atoms, 480 k-points, 5 steps): 34 s on 4 vCPUs (Intel Xeon).", "r²SCAN relaxation (4 atoms, 3,024 k-points, 5 steps): 34 s on 16 vCPUs (Intel Xeon).", "r²SCAN single point with band energies (4 atoms, 576 k-points, bands at 428 k-points): 43 s on 4 vCPUs (Intel Xeon).", "Together these used 38 vCPU-minutes."]}}